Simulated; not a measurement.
{"formula": "Rb2HgCdBr6", "space_group": "C2/m", "property": "electric field gradients and quadrupole couplings", "method": {"name": "r²SCAN+rVV10", "program": "dft", "known_error": "These runs use's own PAW data, which differ from the ground state's."}, "notes": ["The gradients are for atoms at rest. Vzz is the tensor's principal value of largest size. A coupling is the size of eQVzz/h, for the isotope's tabulated quadrupole moment Q (Stone, IAEA, INDC(NDS)-0833, 2021). A site's number counts its element's sites in the structure's order.", "Spin–orbit coupling is left out, which can move the gradients at and beside Hg. In our tests it moved some heavy elements' by next to nothing, and Bi's in Bi₂Se₃ by over half.", "We haven't compared a gradient at Hg with measurement, so the known error doesn't cover it.", "The remaining notes are on the crystal's structure and ground state.", "The gap of a halide in r²SCAN+rVV10 is typically 25 to 35% too narrow, by our tests."], "structure": {"cell": {"a": 10.504, "b": 11.453, "c": 7.41, "beta": 133.19}, "sites": [["Rb", "4g", 0, 0.2511, 0], ["Hg", "2c", 0, 0, 0.5], ["Cd", "2d", 0, 0.5, 0.5], ["Br", "4h", 0, 0.2591, 0.5], ["Br", "4i", 0.1752, 0, 0.3658], ["Br", "4i", 0.3179, 0, 0.0118]], "relaxed_in": "r²SCAN+rVV10", "starting_structure": "a calculated one from the Alexandria database"}, "values": {"sites": {"Rb": {"Vzz_1e21_V_per_m2": -2.12, "asymmetry": 0.54, "isotope": "87Rb", "quadrupole_coupling_size_MHz": 6.85, "highest_NQR_line_MHz": 3.58}, "Hg": {"Vzz_1e21_V_per_m2": -21.6, "asymmetry": 0.47, "Vzz_axis": "towards a neighbouring Br", "isotope": "201Hg", "quadrupole_coupling_size_MHz": 203, "highest_NQR_line_MHz": 105}, "Cd": {"Vzz_1e21_V_per_m2": 6.04, "asymmetry": 0.48}, "Br1": {"Vzz_1e21_V_per_m2": 24.2, "asymmetry": 0.03, "isotope": "79Br", "quadrupole_coupling_size_MHz": 181, "highest_NQR_line_MHz": 90.4}, "Br2": {"Vzz_1e21_V_per_m2": 35.7, "asymmetry": 0.09, "isotope": "79Br", "quadrupole_coupling_size_MHz": 266, "highest_NQR_line_MHz": 133}, "Br3": {"Vzz_1e21_V_per_m2": 26.9, "asymmetry": 0.07, "isotope": "79Br", "quadrupole_coupling_size_MHz": 201, "highest_NQR_line_MHz": 100}}}, "ground_state": {"method": "r²SCAN+rVV10", "program": "dft", "energy_above_hull_meV_per_atom": 36, "magnetic_order": "none"}, "notes_on_the_results": {"notes": ["The remaining notes are on the crystal's structure and ground state.", "The crystal's relaxation began in space group P-1 with 10 atoms in the primitive cell, and ended within 0.03 Å of the higher symmetry of space group C2/m."]}, "run_times": {"this_property": ["r²SCAN+rVV10 single point with electric field gradients (10 atoms, 5×5×5 k-mesh): 60 s on 4 vCPUs (Intel Xeon)."]}}